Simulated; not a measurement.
{"formula": "La2TaIr3Si4", "space_group": "P-4m2", "property": "Mössbauer parameters", "of": {"nucleus": "193Ir"}, "method": {"name": "r²SCAN", "program": "dft", "known_error": "These runs use's own PAW data, which differ from the ground state's."}, "notes": ["Spin–orbit coupling is left out, which can move the gradients at and beside Ta and Ir. In our tests it moved some heavy elements' by next to nothing, and Bi's in Bi₂Se₃ by over half."], "structure": {"cell": {"a": 4.179, "c": 10.476}, "sites": [["La", "2g", 0, 0.5, 0.2607], ["Ta", "1a", 0, 0, 0], ["Ir", "1b", 0.5, 0.5, 0], ["Ir", "2g", 0, 0.5, 0.6186], ["Si", "1c", 0.5, 0.5, 0.5], ["Si", "1d", 0, 0, 0.5], ["Si", "2g", 0, 0.5, 0.8552]], "relaxed_in": "r²SCAN", "starting_structure": "a calculated one from the Alexandria database"}, "values": {"sites": {"Ir1": {"isomer_shift_mm_per_s": 0.09, "quadrupole_splitting_mm_per_s": 3.08, "Vzz_1e21_V_per_m2": 20.0, "asymmetry": 0, "Vzz_axis": "along c"}, "Ir2": {"isomer_shift_mm_per_s": 1.24, "quadrupole_splitting_mm_per_s": -1.46, "Vzz_1e21_V_per_m2": -9.4, "asymmetry": 0.2, "Vzz_axis": "along c (towards a neighbouring Si)"}}, "mean_isomer_shift_mm_per_s": 0.85}, "ground_state": {"method": "r²SCAN", "program": "dft", "energy_above_hull_meV_per_atom": 106, "magnetic_order": "none"}, "notes_on_the_results": {"notes": ["The parameters are for atoms at rest. Velocities are for the γ ray of 73 keV. The splitting has the sign of eQVzz, for the ground level's tabulated quadrupole moment Q of +751 mb (Stone, IAEA, INDC(NDS)-0833, 2021). A site's number counts its element's sites in the structure's order.", "By Löwdin's projections in the DFT code, Ir1's d orbitals hold 7.97 electrons, and dxy + dx²−y² − (dxz + dyz)/2 − dz² is −0.03, with z along the axis of Vzz; Ir2's d orbitals hold 8.13 electrons, and dxy + dx²−y² − (dxz + dyz)/2 − dz² is −0.04, with z along the axis of Vzz. These counts move charge from anions to cations, so they compare only between sites with like neighbours, and to about 0.03 electron. A positive imbalance makes Vzz more positive, but uneven p orbitals, which aren't counted, often outweigh it.", "The isomer shift is against Ir metal, from the density at the nucleus by a straight line that is fitted to the measured shifts of 7 sites. So few sites make the known error itself unsure, and five of them are complex ions, which we calculated in salts of our own choice."]}, "run_times": {"this_property": ["r²SCAN single point with electric field gradients (10 atoms, 2,250 k-points): 3.9 min on 4 vCPUs (Intel Xeon).", "r²SCAN single point with electric field gradients on a coarser k-mesh as a check (10 atoms, 968 k-points): 51 s on 4 vCPUs (Intel Xeon).", "r²SCAN single point (10 atoms, 486 k-points): 34 s on 4 vCPUs (AMD EPYC).", "Together these used 21 vCPU-minutes."]}}